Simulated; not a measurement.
{"formula": "TaIrTe4", "space_group": "Cm", "property": "electric field gradients and quadrupole couplings", "method": {"name": "r²SCAN+rVV10", "program": "dft", "known_error": "These runs use's own PAW data, which differ from the ground state's."}, "notes": ["The gradients are for atoms at rest. Vzz is the tensor's principal value of largest size. A coupling is the size of eQVzz/h, for the isotope's tabulated quadrupole moment Q (Stone, IAEA, INDC(NDS)-0833, 2021). A site's number counts its element's sites in the structure's order.", "Spin–orbit coupling is left out, which can move the gradients at and beside Ir, Ta and Te. In our tests it moved some heavy elements' by next to nothing, and Bi's in Bi₂Se₃ by over half.", "At Ta, Te1, Te2, Te3 and Te4, a coarser mesh of k-points may change the gradient by up to a quarter, or by 0.04 × 10²¹ V/m² where it is small."], "caution": "The crystal's structure or ground state is in some doubt; see the notes after the results.", "structure": {"cell": {"a": 13.897, "b": 3.819, "c": 6.25, "beta": 103.97}, "sites": [["Ir", "2a", 0, 0, 0], ["Ta", "2a", 0.489, 0, 0.6137], ["Te", "2a", 0.0995, 0, 0.4322], ["Te", "2a", 0.3974, 0, 0.1462], ["Te", "2a", 0.6358, 0, 0.971], ["Te", "2a", 0.8486, 0, 0.6346]], "relaxed_in": "r²SCAN+rVV10", "starting_structure": "a calculated one from the Alexandria database"}, "values": {"sites": {"Ir": {"Vzz_1e21_V_per_m2": 13.4, "asymmetry": 0.27, "Vzz_axis": "at 69° to its shortest bond (to Te)", "isotope": "191Ir", "quadrupole_coupling_size_MHz": 265, "highest_NQR_line_MHz": 134}, "Ta": {"Vzz_1e21_V_per_m2": -19.3, "asymmetry": 0.47, "isotope": "181Ta", "quadrupole_coupling_size_MHz": 1477, "highest_NQR_line_MHz": 309}, "Te1": {"Vzz_1e21_V_per_m2": 31.0, "asymmetry": 0.5}, "Te2": {"Vzz_1e21_V_per_m2": -29.5, "asymmetry": 0.41}, "Te3": {"Vzz_1e21_V_per_m2": -35.3, "asymmetry": 0.21}, "Te4": {"Vzz_1e21_V_per_m2": 31.8, "asymmetry": 0.23}}}, "ground_state": {"method": "r²SCAN+rVV10", "program": "dft", "energy_above_hull_meV_per_atom": 9, "magnetic_order": "none"}, "notes_on_the_results": {"notes": ["By Löwdin's projections in the DFT code, Ir's d orbitals hold 8.05 electrons, and dxy + dx²−y² − (dxz + dyz)/2 − dz² is +0.10, with z along the axis of Vzz. These counts move charge from anions to cations, so they compare only between sites with like neighbours, and to about 0.03 electron. A positive imbalance makes Vzz more positive, but uneven p orbitals, which aren't counted, often outweigh it.", "The gradient at Ir is less sure than the known error says.", "The remaining notes are on the crystal's structure and ground state.", "The crystal lies 9 meV per atom above another structure of this formula, one from the Materials Project in space group Pmn2_1."]}, "run_times": {"this_property": ["r²SCAN+rVV10 single point with electric field gradients (6 atoms, 2,646 k-points): 2.0 min on 16 vCPUs (Intel Xeon).", "r²SCAN+rVV10 single point with electric field gradients on a coarser k-mesh as a check (6 atoms, 1,250 k-points): 47 s on 4 vCPUs (AMD EPYC).", "r²SCAN+rVV10 single point (6 atoms, 600 k-points): 19 s on 16 vCPUs (AMD EPYC).", "Together these used 40 vCPU-minutes."]}}